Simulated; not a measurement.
{"formula": "RaMgS2", "space_group": "Pmmn", "property": "electric field gradients and quadrupole couplings", "method": {"name": "r²SCAN+rVV10", "program": "dft", "known_error": "In our tests on 74 crystals, 83 quadrupole couplings of various elements lay typically 10% from the measured ones, and within 25% four times in five, though small ones can be far off."}, "notes": ["The gradients are for atoms at rest. Vzz is the tensor's principal value of largest size. A coupling is the size of eQVzz/h, for the isotope's tabulated quadrupole moment Q (Stone, IAEA, INDC(NDS)-0833, 2021). A site's number counts its element's sites in the structure's order.", "We haven't compared a gradient at Ra with measurement, so the known error doesn't cover it.", "The values leave out spin–orbit coupling.", "The remaining notes are on the crystal's structure and ground state.", "Nearly all the compounds of Ra from which the hull is built are copies of like elements' compounds, so a missing competing phase is likelier than usual.", "The gap in r²SCAN+rVV10 is typically 20 to 30% too narrow, by our tests."], "structure": {"origin_choice": 2, "cell": {"a": 4.374, "b": 5.07, "c": 9.525}, "sites": [["Ra", "2a", 0.25, 0.25, 0.18], ["Mg", "2a", 0.25, 0.25, 0.5864], ["S", "2a", 0.25, 0.25, 0.8445], ["S", "2b", 0.25, 0.75, 0.5487]], "relaxed_in": "r²SCAN+rVV10", "starting_structure": "a guess, made by putting other elements into another crystal's structure, with its cell estimated from like compounds, by learned potentials and a fit to DFT's volumes"}, "values": {"sites": {"Ra": {"Vzz_1e21_V_per_m2": -5.02, "asymmetry": 0.46}, "Mg": {"Vzz_1e21_V_per_m2": 0.5, "asymmetry": 0.39, "Vzz_axis": "along a", "isotope": "25Mg", "quadrupole_coupling_size_MHz": 2.42, "highest_NQR_line_MHz": 0.706}, "S1": {"Vzz_1e21_V_per_m2": 1.42, "asymmetry": 0.09, "isotope": "33S", "quadrupole_coupling_size_MHz": 2.39, "highest_NQR_line_MHz": 1.2}, "S2": {"Vzz_1e21_V_per_m2": -1.46, "asymmetry": 0.02, "isotope": "33S", "quadrupole_coupling_size_MHz": 2.45, "highest_NQR_line_MHz": 1.23}}}, "ground_state": {"method": "r²SCAN+rVV10", "program": "dft", "energy_above_hull_meV_per_atom": 3, "magnetic_order": "none"}, "run_times": {"this_property": ["r²SCAN+rVV10 single point with electric field gradients (8 atoms, 180 k-points): 16 s on 4 vCPUs (AMD EPYC)."]}}